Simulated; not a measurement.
{"formula": "Zr2Cu2GeSiP2", "space_group": "P-4m2", "property": "orbital make-up of the electronic states", "method": {"name": "r²SCAN, with Löwdin's projections of the states", "program": "our DFT code", "known_error": "In our tests on 61 crystals, our DFT code and VASP agreed within 0.05 eV on a centre and 1 point on a share nine times in ten, but another choice of orbitals often changes a share by 10 to 60% of itself, and typically moves a centre by 0.1 eV, or by 0.3 for an early metal's d and 0.7 for a metal's p."}, "notes": ["Our DFT code projects the states on free atoms' orbitals, made orthogonal by Löwdin's method, and our own script averages over energy, so counts and shares are approximate.", "A shell's centre is the mean energy of the middle 80% of its filled states, over all its element's atoms, and its marks are the means around their 10% and 90% points. Its count includes its share of the bonds, so a formally empty shell has one too.", "Energies are from the Fermi level, and states are counted down to −12 eV, or −17 for Zr 4d, Ge 4s, Ge 4p, Si 3p and P 3p. A shell may have gaps between its marks, so its centre is a mean and needn't be a level. Weight in a distant band can pull a mark far out, and the centre too.", "Densities of states are of both spins, and are converged to about 5%, except beside narrow peaks and in dips. Those at the Fermi level are averaged over about 0.1 eV, so beside a steep edge they take in its tail.", "The rest of the states lies in shells that aren't named, such as most elements' outer s, or in no orbital, as between the atoms. Most metals' empty p shells aren't projected on, so their neighbours' counts and shares take in part of that weight."], "structure": {"cell": {"a": 3.605, "c": 9.507}, "sites": [["Zr", "2g", 0, 0.5, 0.2692], ["Cu", "1a", 0, 0, 0], ["Cu", "1b", 0.5, 0.5, 0], ["Ge", "1c", 0.5, 0.5, 0.5], ["Si", "1d", 0, 0, 0.5], ["P", "2g", 0, 0.5, 0.832]], "relaxed_in": "r²SCAN", "starting_structure": "a calculated one from the Open Quantum Materials Database"}, "values": {"filled_shells": {"Zr 4d": {"electrons_per_atom": 3.2, "centre_eV": -3.24, "lower_mark_eV": -8.3, "upper_mark_eV": -1.1}, "Cu 3d": {"electrons_per_atom": 9.7, "centre_eV": -4.06, "lower_mark_eV": -5.6, "upper_mark_eV": -2.5}, "Ge 4s": {"electrons_per_atom": 1.3, "centre_eV": -9.31, "lower_mark_eV": -12.1, "upper_mark_eV": -4.3}, "Ge 4p": {"electrons_per_atom": 2.8, "centre_eV": -3.99, "lower_mark_eV": null, "upper_mark_eV": -1.5}, "Si 3p": {"electrons_per_atom": 2.7, "centre_eV": -3.92, "lower_mark_eV": null, "upper_mark_eV": -1.5}, "P 3p": {"electrons_per_atom": 4.0, "centre_eV": -4.53, "lower_mark_eV": -6.9, "upper_mark_eV": -1.6}}, "states_at_the_fermi_level_per_eV_per_atom": 0.13, "mean_states_per_eV_per_atom_in_ranges_from_the_fermi_level": {"−1.5 to 0 eV": 0.24, "−0.3 to 0 eV": 0.09, "0 to 0.3 eV": 0.17, "0 to 1.5 eV": 0.32}, "shares_at_the_fermi_level_percent": {"Zr 4d": 49, "P 3p": 15, "Si 3p": 10, "Ge 4p": 9, "Cu 3d": 7, "Ge 4s": 1, "the rest": 10}, "states_at_the_fermi_level_per_eV_per_atom_of_its_element": {"Zr 4d": 0.25, "Cu 3d": 0.033, "Ge 4s": 0.014, "Ge 4p": 0.088, "Si 3p": 0.099, "P 3p": 0.078}}, "ground_state": {"method": "r²SCAN", "program": "our DFT code", "energy_above_hull_meV_per_atom": 35, "magnetic_order": "none"}, "notes_on_the_results": {"notes": ["Part of Ge 4p lies far down, among the s bands, which pull its lower mark down to −9.0 eV, so that isn't given as a value.", "Part of Si 3p lies far down, among the s bands, which pull its lower mark down to −9.6 eV, so that isn't given as a value.", "Within 1.5 eV of the Fermi level the density of states, per eV and atom and averaged over about 0.1 eV, is highest (0.51) at the lower end of that range. Within 1.5 eV of the Fermi level it is lowest (0.086) at −0.15 eV."]}, "run_times": {"this_property": ["Our DFT code, r²SCAN single point with density of states (8 atoms, 400 k-points, 2,268-point k-mesh for the density of states): 69 s on 4 vCPUs (AMD EPYC)."]}}